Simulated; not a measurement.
{"formula": "BiAm3Ru4O14", "space_group": "R-3m", "property": "magnetic ground state among collinear orders", "method": {"name": "r²SCAN", "program": "dft", "known_error": "On compounds of Ce, Yb and the actinides in our tests, it told rightly whether a magnet has a net moment or is an antiferromagnet in 29 of 41, and gave moments to 30 of 43 that have no magnetic order."}, "notes": ["The moments are spins alone, and a site's is that within a sphere whose radius is about 0.4 of its atom's shortest bond. That holds only a third to three quarters of a 4d or 5d ion's spin.", "A label such as Ru1 counts that element's sites, in the structure's order.", "The values with spin–orbit coupling rest on a further run, with no atom moved and the spins started along c. All the others leave it out.", "The polarisation is averaged over about 0.1 eV.", "Nearly all the compounds of Am from which the hull is built are copies of like elements' compounds, so a missing competing phase is likelier than usual.", "A partly filled 5f shell has several states in r²SCAN, and a calculation can end in one that is up to 0.1 eV per atom above the lowest, with another gap and another ranking of the magnetic orders. In our tests against measurement, r²SCAN bound trivalent americium too weakly, by about 0.8 eV for each Am atom, and tetravalent by 0.4. So it can make americium divalent where it really isn't.", "The moments on americium are the spins alone, without the orbital moment. In trivalent americium, the usual kind, the orbital moment cancels the spin, so americium may really have no moment.", "Without a U, r²SCAN can turn an insulating oxide or halide with moments into a metal.", "The magnetic orders were compared without spin–orbit coupling, which is strong on Ru, and can change which is lowest.", "r²SCAN can give a metal moments that are too large, or that the real one lacks, and can choose the wrong order."], "caution": "Some of these results are doubtful; see the notes after them.", "values": {"magnetic_order": "ferrimagnetic", "kind_of_order_is_decided_in_this_method": true, "net_moment_μB_per_formula_unit": 14.01, "magnetisation_T": 0.6, "site_moments_μB": {"Am": 5.22, "Ru1": 1.2, "Ru2": -1.06, "O1": -0.05, "O2": -0.05, "O3": -0.12}, "spin_polarisation_at_fermi_level_percent": 93, "with_spin_orbit": {"sizes_of_spin_moments_μB": {"Am": 5.0, "Ru": {"from": 1.02, "to": 1.19}}, "net_spin_moment_μB_per_formula_unit": 13.56}, "without_it_on_the_same_k_points": {"sizes_of_spin_moments_μB": {"Am": 5.22, "Ru": {"from": 1.06, "to": 1.2}}, "net_spin_moment_μB_per_formula_unit": 14.02}, "list_of_orders": [{"order": "the ground state's order (spins opposed in all of the Am–Ru2 pairs at 3.63 Å, all of the Ru1–Ru2 pairs at 3.63 Å, none of the Am–Am pairs at 3.66 Å and none of the Ru2–Ru2 pairs at 3.66 Å)", "energy_meV_per_magnetic_atom": -23}, {"order": "spins opposed in 2/3 of the Am–Ru2 pairs at 3.63 Å, 1/3 of the Ru1–Ru2 pairs at 3.63 Å, none of the Am–Am pairs at 3.66 Å and 2/3 of the Ru2–Ru2 pairs at 3.66 Å", "energy_meV_per_magnetic_atom": -17.5}, {"order": "spins opposed in 1/3 of the Am–Ru2 pairs at 3.63 Å, 2/3 of the Ru1–Ru2 pairs at 3.63 Å, none of the Am–Am pairs at 3.66 Å and 2/3 of the Ru2–Ru2 pairs at 3.66 Å", "energy_meV_per_magnetic_atom": -16.8}, {"order": "Am opposed to Ru (spins opposed in all of the Am–Ru2 pairs at 3.63 Å, none of the Ru1–Ru2 pairs at 3.63 Å, none of the Am–Am pairs at 3.66 Å and none of the Ru2–Ru2 pairs at 3.66 Å)", "energy_meV_per_magnetic_atom": -3.0}, {"order": "spins opposed in none of the Am–Ru2 pairs at 3.63 Å, all of the Ru1–Ru2 pairs at 3.63 Å, none of the Am–Am pairs at 3.66 Å and none of the Ru2–Ru2 pairs at 3.66 Å", "energy_meV_per_magnetic_atom": 0}]}, "structure": {"cell": {"a": 7.344, "c": 17.617}, "sites": [["Bi", "3a", 0, 0, 0], ["Am", "9d", 0.5, 0, 0.5], ["Ru", "3b", 0, 0, 0.5], ["Ru", "9e", 0.5, 0, 0], ["O", "6c", 0, 0, 0.1284], ["O", "18h", 0.1383, 0.8617, 0.4444], ["O", "18h", 0.1378, 0.8622, 0.6933]], "relaxed_in": "r²SCAN", "starting_structure": "a guess, made by putting other elements into another crystal's structure, with its cell estimated from like compounds, by learned potentials and a fit to DFT's volumes"}, "ground_state": {"method": "r²SCAN", "program": "dft", "energy_above_hull_meV_per_atom": 8}, "notes_on_the_results": {"notes": ["By their coarse meshes of k-points, the list's energies can be several meV off.", "Spins are opposed in all of the Am–Ru2 pairs at 3.62 Å and in all of the Ru1–Ru2 pairs at 3.62 Å.", "This is the lowest state found from 22 collinear starts. The list's distances and energies, per Am or Ru atom, are from rougher runs with fewer k-points, on the structure relaxed from parallel spins. With the two compared states relaxed and with the full k-points, this state lies 25 meV per Am or Ru atom below the state that parallel spins led to. Some spins of a parallel start turned over by themselves, so there is no relaxed parallel state to compare with. The list leaves out further states, from −14.7 up.", "The minority spin has a gap of 0.25 eV, with the Fermi level within 0.05 eV of its lower edge. r²SCAN puts the filled 5f levels of americium too high and the empty ones too low, which can close a gap, and then makes its magnetic order and spin polarisation unreliable.", "Spin–orbit coupling takes the ground state's density of states at the Fermi level from 0.29 to 0.36 per eV per atom."]}}